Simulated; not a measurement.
{"formula": "Y8Sb3Te4", "space_group": "C2/m", "property": "relaxed structure and formation energy", "method": {"name": "r²SCAN+rVV10", "program": "dft"}, "notes": ["A learned potential took the relaxation's first steps, and DFT finished it. No distortion of lower symmetry was looked for, except any that an order of spins or orbitals brings, so the crystal may be unstable against one.", "The values with spin–orbit coupling rest on a further run, with no atom moved. All the others leave it out.", "The hull is built from a list of measured and predicted phases of these elements, in the same method. Most of those were relaxed by a learned potential and then loosely by DFT, which in a few left the potential's cell as it was.", "In our tests the cohesive energies of 22 transition metals missed by 0.4 eV per atom on average, and a compound carries its elements' errors in proportion.", "The states at the Fermi level are averaged over about 0.1 eV.", "A label such as Y1 counts that element's sites, in the structure's order.", "The formation energy is relative to hcp Y (ferromagnetic in r²SCAN+rVV10, unlike the real metal; the moments lower that metal by about 40 meV per Y atom), rhombohedral Sb and trigonal Te.", "Our list of phases has no other structure of this formula, so none was compared."], "values": {"formation_energy_eV_per_atom": -1.367, "energy_above_hull_meV_per_atom": 71, "cohesive_energy_eV_per_atom": 4.91, "band_gap_eV": 0.0, "states_at_fermi_level_per_eV_per_atom": 0.45, "unenhanced_sommerfeld_coefficient_mJ_per_K2_per_mol_of_atoms": 1.07, "density_g_per_cm3": 5.82, "volume_Å3_per_atom": 30.19, "magnetic_order": "none", "formation_energy_with_spin_orbit_eV_per_atom": -1.363, "band_gap_with_spin_orbit_eV": 0.0, "states_at_fermi_level_with_spin_orbit_per_eV_per_atom": 0.45, "dimensions_of_bonding": 3, "is_polar": false, "nearest_neighbours_Å": {"Y–Sb": 3.0, "Y–Te": 3.04}, "neighbours": {"Y1": "3 Sb (1 at 3.00 and 2 at 3.05 Å) and 3 Te (2 at 3.04 and 1 at 3.09 Å)", "Y2": "2 Sb at 3.04 Å and 3 Te (2 at 3.05 and 1 at 3.12 Å)", "Y3": "3 Sb (1 at 3.02 and 2 at 3.05 Å) and 2 Te at 3.08 and 3.14 Å", "Y4": "1 Sb at 3.01 Å and 4 Te (2 at 3.05, 1 at 3.08 and 1 at 3.10 Å)", "Sb1": "6 Y (2 at 3.00, 2 at 3.01 and 2 at 3.02 Å) [octahedron]", "Sb2": "6 Y (2 at 3.04 and 4 at 3.05 Å) [octahedron, angles 87 to 93°]", "Te1": "6 Y (4 at 3.08 and 2 at 3.09 Å) [TeY₆ octahedron]", "Te2": "6 Y (2 at 3.10, 2 at 3.12 and 2 at 3.14 Å) [TeY₆ octahedron]", "Te3": "6 Y (2 at 3.04 and 4 at 3.05 Å) [TeY₆ octahedron]"}, "lowest_mixture_of_other_formulas": [{"formula": "Y2SbTe", "space_group": "R-3m", "share_of_atoms": 0.711, "formation_energy_eV_per_atom": -1.527, "structure_is_by_analogy": true}, {"formula": "Y6SbTe2", "space_group": "Pnma", "share_of_atoms": 0.2, "formation_energy_eV_per_atom": -1.059, "structure_is_by_analogy": true}, {"formula": "YTe", "space_group": "P6_3/mmc", "share_of_atoms": 0.089, "formation_energy_eV_per_atom": -1.578, "structure_is_by_analogy": true}], "energy_above_that_mixture_meV_per_atom": 71}, "structure": {"cell": {"a": 12.174, "b": 12.194, "c": 8.604, "beta": 134.84}, "sites": [["Y", "4g", 0, 0.2463, 0], ["Y", "4h", 0, 0.2443, 0.5], ["Y", "4i", 0.2397, 0, 0.495], ["Y", "4i", 0.2436, 0, 0.9928], ["Sb", "2a", 0, 0, 0], ["Sb", "4f", 0.25, 0.25, 0.5], ["Te", "2b", 0, 0.5, 0], ["Te", "2d", 0, 0.5, 0.5], ["Te", "4e", 0.25, 0.25, 0]], "relaxed_in": "r²SCAN+rVV10", "before_relaxation": {"source": "a calculated one from the Alexandria database", "space_group": "C2/m", "cell": {"a": 12.235, "b": 12.252, "c": 8.642, "beta": 134.81}, "sites": [["Y", "4g", 0, 0.2464, 0], ["Y", "4h", 0, 0.2447, 0.5], ["Y", "4i", 0.2397, 0, 0.4952], ["Y", "4i", 0.2437, 0, 0.993], ["Sb", "2a", 0, 0, 0], ["Sb", "4f", 0.25, 0.25, 0.5], ["Te", "2b", 0, 0.5, 0], ["Te", "2d", 0, 0.5, 0.5], ["Te", "4e", 0.25, 0.25, 0]]}}, "notes_on_the_results": {"notes": ["Through their 3 Te, Y1 and Y2 each share edges with 2 Y, and corners with 11 Y (Y–Te–Y 88 to 180°). Through its 2 Te, Y3 shares an edge with 1 Y, and corners with 8 Y (Y–Te–Y 87 to 180°). Through its 4 Te, Y4 shares edges with 5 Y, and corners with 10 Y (Y–Te–Y 87 to 180°). That count leaves out Sb.", "The YTe in the mixture lies 35 meV per atom below a measured form, which is in space group Fm-3m (COD 9008769).", "No lower state came from starting with parallel or opposed spins."], "on_the_method": {"known_error": "On compounds with a large volume per atom in our tests, it missed measured formation enthalpies by 0.06 eV per atom and volumes by 1.7% on average. Its competing phases and elements may have used any of our builds. Put on one zero, their energies agreed within 0.13 meV per atom in nine of ten, but about one magnetic run in fifty ended in another state."}}, "run_times": {"relaxation_and_ground_state": ["The learned potential PET-MAD, first guess at the structure, which DFT may not use (15 atoms): 14 s on 4 vCPUs (AMD EPYC).", "r²SCAN+rVV10 single point, 12 runs: from 5 s (15 atoms, 4×4×4 k-mesh, light settings) to 44 s (30 atoms, 32 k-points, spin-polarised, light settings) on 16 vCPUs, summing to 3.7 min.", "r²SCAN+rVV10 relaxation (15 atoms, 96 k-points, 5 steps): 29 s on 16 vCPUs (Intel Xeon).", "r²SCAN+rVV10 single point with band energies (15 atoms, 5×5×5 k-mesh, bands at 150 k-points): 41 s on 16 vCPUs (Intel Xeon).", "r²SCAN+rVV10 single point with density of states (15 atoms, 48 k-points, 384-point k-mesh for the density of states): 24 s on 16 vCPUs (Intel Xeon).", "r²SCAN+rVV10+SOC single point with density of states (15 atoms, 48 k-points, 384-point k-mesh for the density of states): 47 s on 16 vCPUs (AMD EPYC).", "Together these used 98 vCPU-minutes."]}}